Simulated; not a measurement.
{"formula": "La2Sn2O7", "space_group": "Fd-3m", "property": "thermal expansion", "method": {"name": "the quasi-harmonic approximation to first order (Grüneisen's relation), by finite displacements in r²SCAN", "program": "The DFT code for the forces and stresses, with our own scripts for the phonons and their sums", "known_error": "In our test of r²SCAN on 31 insulators without moments, mostly simple and all bonded in three dimensions, the mean coefficient near 300 K was typically 9% from the measured one, and nine in ten were within 20%."}, "notes": ["The phonons are frozen waves at one special wavevector, in a supercell of 44 atoms, with the crystal pulled and pushed by up to 0.8%.", "The modes and the stiffness are kept as at 0 K, so above 300 K a real crystal's coefficient usually rises further than these do.", "The full quasi-harmonic approximation, which lets the crystal soften as it swells and here, as a simplification, takes each frequency as a straight line in the strain, tends to overshoot in insulators.", "In our test, a finer set of wavevectors typically moved the Grüneisen parameter of a group of modes by under 0.1, but by up to 0.4, and its mean frequency by up to 6%.", "The listed modes are at the volume of 0 K, and their Grüneisen parameters are for pressure from all sides. A single mode's is less sure than a group's, above all at a low frequency.", "Left out are defects, melting and other changes of phase, and any anharmonicity beyond the modes' shift with strain.", "A mean coefficient is over the directions, and at one temperature unless a range is named. The bulk moduli are Reuss's bound. Those at 0 and 300 K are the static lattice's at those temperatures' volumes, so they have only the softening that comes from swelling. The modes are grouped by frequency, and their Grüneisen parameters are weighted by heat capacity. Those, the thermal pressures and any compliances are at the volume of 0 K with zero-point motion, and the mean coefficient is the thermal pressure over three times the modulus there.", "The values leave out spin–orbit coupling.", "The remaining notes are on the crystal's structure and ground state.", "The gap in r²SCAN is typically 20 to 30% too narrow, by our tests."], "structure": {"origin_choice": 2, "cell": {"a": 10.728}, "sites": [["La", "16c", 0, 0, 0], ["Sn", "16d", 0.5, 0.5, 0.5], ["O", "8a", 0.125, 0.125, 0.125], ["O", "48f", 0.4201, 0.125, 0.125]], "relaxed_in": "r²SCAN", "starting_structure": "a calculated one from the Materials Project"}, "values": {"mean_linear_expansion_at_300_K_1e-6_per_K": 7.0, "mean_linear_expansion_by_temperature_1e-6_per_K": {"100 K": 3.3, "200 K": 5.8, "300 K": 7.0, "400 K": 7.7, "500 K": 8.0, "700 K": 8.3, "1000 K": 8.5, "1300 K": 8.6}, "mean_linear_expansion_from_300_to_1000_K_1e-6_per_K": 8.1, "fully_quasi_harmonic_expansion_at_300_K_1e-6_per_K": 7.3, "mean_gruneisen_parameter_at_300_K": 1.52, "mean_frequency_by_third_of_the_modes_cm-1": {"lowest": 139, "middle": 296, "highest": 530}, "gruneisen_parameter_by_third_of_the_modes": {"lowest": 1.7, "middle": 1.3, "highest": 1.5}, "part_of_mean_expansion_by_third_of_the_modes_1e-6_per_K": {"lowest": 3.2, "middle": 2.1, "highest": 1.7}, "thermal_pressure_at_300_K_MPa_per_K": 3.6, "zero_point_swelling_percent_of_volume": 0.59, "volume_at_300_K_Å3_per_atom": 14.17, "density_at_300_K_g_per_cm3": 6.68, "static_bulk_modulus_GPa": 173, "bulk_modulus_at_0_K_GPa": 169, "bulk_modulus_at_300_K_GPa": 167, "heat_capacity_at_constant_pressure_at_300_K_J_per_K_mol_atoms": 20.2, "specific_heat_at_300_K_J_per_g_K": 0.354, "calculated_wavevectors": [{"at": "X", "modes_as_cm-1_and_gruneisen_parameter": [[75, 3.8], [75, 3.8], [89, 2.2], [89, 2.2], [95, 1.7], [95, 1.7], [106, 1.5], [106, 1.5], [135, 1.9], [135, 1.9], [137, 0.5], [137, 0.5], [163, 1.1], [163, 1.1], [166, 2.2], [166, 2.2], [177, 1.3], [177, 1.3], [180, 1.26], [180, 1.26], [206, 1.39], [206, 1.39], [210, 0.7], [210, 0.7], [227, 1.0], [227, 1.0], [247, 1.29], [247, 1.29], [254, 1.35], [254, 1.35], [290, 1.4], [290, 1.4], [301, 1.28], [301, 1.28], [312, 1.1], [312, 1.1], [345, 1.76], [345, 1.76], [347, 1.32], [347, 1.32], [361, 1.64], [361, 1.64], [367, 1.48], [367, 1.48], [378, 1.46], [378, 1.46], [390, 1.1], [390, 1.1], [455, 1.03], [455, 1.03], [498, 2.1], [498, 2.1], [503, 1.34], [503, 1.34], [522, 1.15], [522, 1.15], [543, 1.7], [543, 1.7], [572, 1.87], [572, 1.87], [615, 1.76], [615, 1.76], [662, 1.51], [662, 1.51], [695, 1.52], [695, 1.52]]}]}, "measured": ["The measured bulk modulus is 183 GPa, at room temperature, by x-ray diffraction under pressure, on a powder (Childs et al., 2018).", "Measured: bulk modulus 190 GPa (polycrystal, ultrasonic resonance).", "Measured: bulk modulus 188.9 GPa (powder, ultrasonic resonance)."], "ground_state": {"method": "r²SCAN", "program": "dft", "energy_above_hull_meV_per_atom": 0, "magnetic_order": "none"}, "notes_on_the_results": {"notes": ["The wavevectors were chosen by the learned potentials PET-MAD and PET-OMat, which give 6.9 and 8.7 × 10⁻⁶/K for the mean coefficient at 300 K, on structures that the potentials relaxed and DFT didn't. In our tests on smaller cells such a set typically missed a denser one's mean coefficient by 1%, and one time in ten by 4%.", "No mode at these wavevectors has a negative Grüneisen parameter.", "In DFT the crystal has no imaginary mode at the wavevectors that were calculated for these numbers, near the volume that zero-point motion gives it. It is stable throughout the zone in the learned potentials PET-MAD and PET-OMat, on structures that the potentials relaxed and DFT didn't.", "A separate calculation of its harmonic spectrum, by frozen waves, found no imaginary mode at its own wavevectors."]}, "run_times": {"this_property": ["The learned potential PET-MAD, relaxation, and quasi-harmonic phonons in supercells (22-atom unit cell): 3.0 min on 4 vCPUs (AMD EPYC).", "The learned potential PET-OMat, relaxation, and quasi-harmonic phonons in supercells (22-atom unit cell): 2.1 min on 4 vCPUs (AMD EPYC).", "r²SCAN single point, 8 runs (22 atoms, 4×4×4 k-mesh): 9 to 17 s each on 4 vCPUs, summing to 1.9 min.", "r²SCAN single point, 10 runs (44 atoms, 18 k-points): 18 to 26 s each on 16 vCPUs (AMD EPYC), summing to 3.6 min.", "Together these used 86 vCPU-minutes."]}}